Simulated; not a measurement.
{"conductor": "MoSi2 (C11b)", "space_group": "I4/mmm (139)", "shape": "a free-standing (110) film", "atoms_in_the_bare_cut's_repeat": "Mo3Si6", "cover_on_the_upper_face": "Cl", "nominal_thickness_nm_at_r²SCAN's_lattice": 0.68, "series": ["The (110) films of MoSi2 (C11b), with Cl on the upper face", "Covers on the 0.68 nm (110) film of MoSi2 (C11b)"], "about": "The ballistic conductance counts the channels that are open along the current, with the atoms at rest. It's the most that this perfect periodic structure could pass, with ideal contacts, and isn't a resistivity: a real line conducts far less once it's longer than a mean free path, and roughness can scatter its surface's states most.", "method": "Plane-wave PAW DFT in VASP, in r²SCAN, PBEsol and RPBE, at 450 eV, with the datasets Si, Cl and Mo_pv, about 13 Å of vacuum and no dipole correction. The structure is r²SCAN's, and in PBEsol and RPBE it's scaled evenly to that method's own bulk volume, without being relaxed again. The self-consistent run, which gives the work function, has a Gaussian smearing of 0.06 eV, and k-points that span 60 Å or more. In its fixed potential we took the bands and their slopes at 208 k-points in r²SCAN. Our own script then continued each level linearly across its cell of that mesh, found the chemical potential at 300 K, and averaged the number of open channels over the electrons' energies. The bulk's values are calculated likewise, along the same direction. The nominal thickness is that of a layer that holds the conductor's atoms at the bulk's mean volume for an atom. The adsorption energy is over the bare film and half of a molecule of Cl2, at 0 K and with no zero-point energy, so a negative one binds. 1 fΩ m² is 10⁻¹⁵ Ω m², and one quantum is 77.5 µS.", "structure_found_by": "It's a flat cut through the crystal. It keeps r²SCAN's bulk lattice along its plane, in the shortest repeat. PBEsol relaxed all its atoms, both as cut and from a shaken start with no symmetry. The shaken one ended no lower, to within 5 meV, so r²SCAN then relaxed the other. Longer repeats and other packings weren't searched, so it needn't be the lowest form, and a real film might reconstruct or break up. One Cl atom in each repeat was then set on the upper face at 6 places in turn, and the whole film was shaken and relaxed in PBEsol. Those ended up to 0.07 eV apart, and r²SCAN relaxed the lowest, in any symmetry that it nearly had and that cost it no energy. It did the same for the next that was over 0.02 eV higher, and this is the lower of the two. Other coverages, other orders and starts beneath the face weren't tried. The cover has one atom in each repeat of the bare film, or 5.6 per nm². It's perfectly ordered, so it changes the bands but scatters nothing. Its atoms lie 4.5 Å apart, in rows that are 3.9 Å apart and run at 60° to [1-1-1] and 60° to [1-10]. r²SCAN's relaxation has 0.1 eV of smearing, and k-points that span 40 Å or more. With those it also tried a start with parallel moments and one with mixed signs. No moment of 0.1 μB stayed that lowers the cell by 3 meV, so the final runs start with no spin.", "tests": "Our sums gave free electrons' exact conductance within 1% in one, two and three dimensions, but they can miscount at a node or a small gap, usually upwards, unless the mesh there is very fine. Several metals' bulk conductances are within about 1% of those that a second code, our DFT code, gave by another method, and CoSi's and CuAl2's within 3%. A finer mesh moved most tested bulks' by at most about 1%. In seven films, of Cu, Ru, Mo, NiAl, MoP, CoSi and NbAs, a cutoff of 600 eV, 5 Å more vacuum, denser k-points or a finer mesh for the bands moved r²SCAN's conductance by at most 1.1%, its excess energy by 0.4% and its work function by 0.03 eV (0.7%). ", "lab_check": "The conductance hasn't been checked against measurements. The work functions missed our check, on 24 clean faces of ten elements, in films of 1.5 nm or more, against Derry, Kern and Worth's recommended values (as arXiv:1902.07811 quotes them). On average r²SCAN's were 0.28 eV (5.9%) off, PBEsol's 0.20 eV (4.2%) and RPBE's 0.41 eV (8.7%), mostly too low, where our mark was 5%. Their changes between faces were 38 to 43% off, against a mark of 35%, though about 89% had the right sign.", "results": {"r²SCAN": {"ballistic_conductance_along": {"[1-1-1]": {"in_quanta_of_2e2_over_h_per_nm_of_width": 5.49, "per_area_of_the_cross_section_per_fOhm_m2": 0.627, "the_bulk's_per_fOhm_m2": 0.135, "over_the_bulk's": 4.63, "over_the_bare_film's": 1.11, "quanta_with_the_chemical_potential_shifted_by_eV": {"-0.2": 3.66, "-0.1": 4.9, "+0.1": 4.46, "+0.2": 3.89}, "conductivity_over_the_bulk's_if_all_states_had_one_lifetime": 2.46}, "[1-10]": {"in_quanta_of_2e2_over_h_per_nm_of_width": 5.54, "per_area_of_the_cross_section_per_fOhm_m2": 0.632, "the_bulk's_per_fOhm_m2": 0.113, "over_the_bulk's": 5.62, "over_the_bare_film's": 0.968, "quanta_with_the_chemical_potential_shifted_by_eV": {"-0.2": 2.81, "-0.1": 4.17, "+0.1": 5.26, "+0.2": 4.7}, "conductivity_over_the_bulk's_if_all_states_had_one_lifetime": 3.05}}, "density_of_states_at_the_chemical_potential_per_eV_and_atom_of_the_conductor": 0.699, "the_bulk's_density_of_states": 0.0679, "mean_of_the_two_faces'_work_functions_eV": 5.2, "adsorption_energy_eV_per_atom": -2.0}, "PBEsol": {"lengths_scaled_by": 0.9975, "ballistic_conductance_along": {"[1-1-1]": {"in_quanta_of_2e2_over_h_per_nm_of_width": 5.88, "per_area_of_the_cross_section_per_fOhm_m2": 0.672, "the_bulk's_per_fOhm_m2": 0.156, "over_the_bulk's": 4.32, "over_the_bare_film's": 1.1, "quanta_with_the_chemical_potential_shifted_by_eV": {"-0.2": 3.65, "-0.1": 5.19, "+0.1": 4.32, "+0.2": 4.04}, "conductivity_over_the_bulk's_if_all_states_had_one_lifetime": 2.29}, "[1-10]": {"in_quanta_of_2e2_over_h_per_nm_of_width": 5.83, "per_area_of_the_cross_section_per_fOhm_m2": 0.667, "the_bulk's_per_fOhm_m2": 0.122, "over_the_bulk's": 5.48, "over_the_bare_film's": 1.02, "quanta_with_the_chemical_potential_shifted_by_eV": {"-0.2": 2.93, "-0.1": 4.46, "+0.1": 4.94, "+0.2": 4.86}, "conductivity_over_the_bulk's_if_all_states_had_one_lifetime": 3.12}}, "density_of_states_at_the_chemical_potential_per_eV_and_atom_of_the_conductor": 0.768, "the_bulk's_density_of_states": 0.0801, "mean_of_the_two_faces'_work_functions_eV": 5.18, "adsorption_energy_eV_per_atom": -1.93}, "RPBE": {"lengths_scaled_by": 1.0085, "ballistic_conductance_along": {"[1-1-1]": {"in_quanta_of_2e2_over_h_per_nm_of_width": 5.65, "per_area_of_the_cross_section_per_fOhm_m2": 0.639, "the_bulk's_per_fOhm_m2": 0.145, "over_the_bulk's": 4.4, "over_the_bare_film's": 1.06, "quanta_with_the_chemical_potential_shifted_by_eV": {"-0.2": 3.5, "-0.1": 4.86, "+0.1": 4.21, "+0.2": 3.82}, "conductivity_over_the_bulk's_if_all_states_had_one_lifetime": 2.24}, "[1-10]": {"in_quanta_of_2e2_over_h_per_nm_of_width": 5.32, "per_area_of_the_cross_section_per_fOhm_m2": 0.601, "the_bulk's_per_fOhm_m2": 0.116, "over_the_bulk's": 5.19, "over_the_bare_film's": 0.954, "quanta_with_the_chemical_potential_shifted_by_eV": {"-0.2": 2.77, "-0.1": 4.06, "+0.1": 4.63, "+0.2": 4.29}, "conductivity_over_the_bulk's_if_all_states_had_one_lifetime": 2.83}}, "density_of_states_at_the_chemical_potential_per_eV_and_atom_of_the_conductor": 0.802, "the_bulk's_density_of_states": 0.0802, "mean_of_the_two_faces'_work_functions_eV": 5.07, "adsorption_energy_eV_per_atom": -1.67}}, "agreement_on_the_conductance_per_area": {"[1-1-1]": {"range_across_methods_as_percent_of_their_mean": 7, "it_is": "above the bulk's in every method"}, "[1-10]": {"range_across_methods_as_percent_of_their_mean": 10, "it_is": "above the bulk's in every method"}}, "inside_the_film": {"about": "In r²SCAN. The shares of the conductance along [1-1-1] weigh each state by its projections on the atoms' spheres, which favour d orbitals.", "layers": 3, "spacings_of_the_top_layers_in_the_bulk_and_here_A": [[2.265, 2.244], [2.265, 2.23]], "the_cover": {"atoms_per_nm2": 5.6, "height_over_the_conductor's_highest_atom_A": 2.37, "bonds_within_1.25_times_its_shortest_A": {"Mo": [2.37]}, "percent_of_the_conductance": 7.4}, "percent_of_the_conductance_by_layer_from_the_top": [["MoSi2", 38.4], ["MoSi2", 9.0], ["MoSi2", 45.2]]}, "structure_in_r²SCAN": {"repeat_A": [[4.5187, 0.0, 0.0], [2.2478, 3.9199, 0.0]], "currents'_directions": {"[1-1-1]": [1.0, 0.0, 0.0], "[1-10]": [0.501, -0.865, 0.0]}, "atoms_A": [["Si", 4.534, 2.665, 7.447], ["Si", 2.309, 1.376, 7.447], ["Mo", 0.039, 0.061, 7.528], ["Si", 1.141, 0.699, 9.697], ["Si", 5.703, 3.342, 9.697], ["Mo", 3.422, 2.021, 9.718], ["Si", 4.537, 2.667, 11.921], ["Si", 2.307, 1.375, 11.921], ["Mo", 0.039, 0.061, 12.002], ["Cl", 0.039, 0.061, 14.37]]}, "run_times": ["r²SCAN relaxation of a bulk crystal, in VASP, 2 runs (3 atoms): 66 to 120 s each on 16 vCPUs (AMD EPYC).", "r²SCAN bands of a bulk crystal, in VASP (3 atoms): 1,870 s on 32 vCPUs (AMD EPYC).", "PBEsol relaxation of a bulk crystal, in VASP, 2 runs (3 atoms): 22 to 82 s each on 16 vCPUs (AMD EPYC).", "PBEsol bands of a bulk crystal, in VASP (3 atoms): 636 s on 32 vCPUs (AMD EPYC).", "RPBE relaxation of a bulk crystal, in VASP, 2 runs (3 atoms): 21 to 88 s each on 16 vCPUs (AMD EPYC).", "RPBE bands of a bulk crystal, in VASP (3 atoms): 575 s on 32 vCPUs (AMD EPYC).", "PBEsol relaxation of a film, in VASP, 10 runs (9 to 10 atoms): 41 to 1,764 s each on 16 vCPUs (AMD EPYC, Intel Xeon).", "r²SCAN relaxation of a film, in VASP, 3 runs (9 to 10 atoms): 356 to 682 s each on 16 vCPUs (AMD EPYC).", "r²SCAN single point of a film, in VASP, 7 runs (9 to 10 atoms): 140 to 764 s each on 16 vCPUs (AMD EPYC, Intel Xeon).", "r²SCAN bands of a film, in VASP, 2 runs (9 to 10 atoms): 1,999 to 4,228 s each on 16 vCPUs (AMD EPYC).", "r²SCAN single point of a bulk crystal, in VASP (3 atoms): 159 s on 16 vCPUs (Intel Xeon).", "PBEsol bands of a film, in VASP, 2 runs (9 to 10 atoms): 670 to 1,379 s each on 16 vCPUs (AMD EPYC, Intel Xeon).", "PBEsol single point of a bulk crystal, in VASP (3 atoms): 127 s on 16 vCPUs (AMD EPYC).", "RPBE bands of a film, in VASP, 2 runs (9 to 10 atoms): 802 to 1,254 s each on 16 vCPUs (AMD EPYC, Intel Xeon).", "RPBE single point of a bulk crystal, in VASP (3 atoms): 90 s on 16 vCPUs (Intel Xeon).", "PBEsol relaxation of a film, in VASP, which ended unfinished (10 atoms): 1,481 s on 16 vCPUs (AMD EPYC).", "r²SCAN relaxation of a molecule, in VASP, 2 runs (2 atoms): 20 to 36 s each on 16 vCPUs (Intel Xeon).", "r²SCAN single point of a molecule, in VASP (2 atoms): 18 s on 16 vCPUs (AMD EPYC).", "PBEsol single point of a film, in VASP (9 atoms): 121 s on 16 vCPUs (AMD EPYC).", "PBEsol relaxation of a molecule, in VASP, 2 runs (2 atoms): 10 to 11 s each on 16 vCPUs (Intel Xeon).", "PBEsol single point of a molecule, in VASP (2 atoms): 6 s on 16 vCPUs (Intel Xeon).", "RPBE single point of a film, in VASP (9 atoms): 97 s on 16 vCPUs (AMD EPYC).", "RPBE relaxation of a molecule, in VASP, 2 runs (2 atoms): 8 to 14 s each on 16 vCPUs (AMD EPYC).", "RPBE single point of a molecule, in VASP (2 atoms): 9 s on 16 vCPUs (AMD EPYC)."]}